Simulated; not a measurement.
{"formula": "LiTa3O8", "space_group": "C2/c", "property": "effective masses", "method": {"name": "r²SCAN without spin–orbit coupling or phonons, as the bare bands' conductivity masses, averaged over each edge's carriers at 300 K", "program": "The DFT code and BoltzTraP2 26.3.1", "known_error": "In our tests against HSE06 with spin–orbit coupling, r²SCAN's mean masses were 8% off for the electrons of 12 semiconductors and 13% off for the holes of nine, which were mostly too light."}, "notes": ["A carrier's mass is the harmonic mean over directions.", "The distance to the next band is the least at one k-point, among the states within 0.1 eV of the edge.", "Spin–orbit coupling on its heavy atoms can change the masses markedly.", "Coordinates of k are in the reciprocal axes of the conventional cell.", "The remaining notes are on the crystal's structure and ground state.", "In a wide-gap oxide of Ti, V, Nb, Ta, Mo or W, the gap in r²SCAN is typically 0 to 15% below the measured edge of absorption, by our tests."], "caution": "The crystal's structure or ground state is in some doubt; see the notes after the results.", "values": {"electron_mass_mₑ": 1.4, "electron_masses_by_direction_mₑ": {"at 6° from the normal to the bc plane": 0.88, "along b": 1.7, "at 6° from c": 2.2}, "electron_density_of_states_mass_mₑ": 2.3, "effective_density_of_conduction_states_at_300_K_per_cm3": 8.9e+19, "conduction_bottom_at": "near k = (0.08, 0, −0.29)", "distance_to_the_next_conduction_band_eV": 0.14, "hole_mass_mₑ": 2.4, "hole_masses_by_direction_mₑ": {"at 7° from a": 1.2, "at 7° from the normal to the ab plane": 3.7, "along b": 6.7}, "hole_density_of_states_mass_mₑ": 3.5, "effective_density_of_valence_states_at_300_K_per_cm3": 1.6e+20, "valence_top_at": "Γ", "distance_to_the_next_valence_band_eV": 0.01}, "structure": {"cell": {"a": 9.429, "b": 11.564, "c": 5.044, "beta": 90.94}, "sites": [["Li", "4e", 0, 0.1572, 0.25], ["Ta", "4e", 0, 0.6692, 0.25], ["Ta", "8f", 0.2406, 0.0868, 0.7463], ["O", "8f", 0.1167, 0.197, 0.6048], ["O", "8f", 0.1165, 0.3219, 0.0754], ["O", "8f", 0.1325, 0.4366, 0.5818], ["O", "8f", 0.1461, 0.0491, 0.064]], "relaxed_in": "r²SCAN", "starting_structure": "a calculated one from the Materials Project"}, "ground_state": {"method": "r²SCAN", "program": "dft", "energy_above_hull_meV_per_atom": 0, "magnetic_order": "none"}, "notes_on_the_results": {"notes": ["The remaining notes are on the crystal's structure and ground state.", "Learned potentials relaxed some other structures of this formula and put them higher, and DFT didn't calculate them, so one may still be lower."]}, "run_times": {"this_property": ["r²SCAN single point with band energies, 6 runs (24 atoms, 36 k-points): from 9 s (bands at 26 k-points) to 32 s (bands at 320 k-points) on 16 vCPUs (AMD EPYC), summing to 2.2 min.", "r²SCAN single point with band energies (24 atoms, 36 k-points, bands at 1 k-point): 11 s on 4 vCPUs (AMD EPYC).", "BoltzTraP2, band interpolation and Boltzmann transport (24 atoms, 8 bands, 575 irreducible k-points): 31 s on 4 vCPUs (Intel Xeon).", "Together these used 38 vCPU-minutes."]}}